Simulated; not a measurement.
{"property": "capture of carriers at a defect's level", "host": "α-quartz SiO₂", "formula": "SiO2", "space_group": "P3_221", "defect": "a vacancy of Si", "symbol": "v_Si", "level": "(0/-1)", "method": "Every value is calculated by DFT, and not measured, in our plane-wave PAW DFT code. Each is under its method's name: the screened hybrid HSE06; DD-r²SCAN, which is r²SCAN with a share of 1/ε∞ = 0.417 of unscreened exact exchange; the middle-range hybrid HISS; or plain r²SCAN, whose gap is too narrow. The cell has 144 sites, on r²SCAN's lattice, with one mean-value k-point and smooth cutoffs centred on 510 eV (HSE06 and HISS) and 540 eV (DD-r²SCAN and r²SCAN). Each charge's start came from a search of many sites, shapes and spins in r²SCAN and HSE06, on an earlier build. HSE06 relaxed those starts. To find two states that a downhill path joins, one charge's structure is then given the other charge and relaxed. Each method relaxed both states at those spins, and followed each along the line through the minima, with closed shells kept unpolarised. Lower electronic states were searched for at both minima's structures, and not at the other points. The points take a looser SCF tolerance than the default, which moved a test's energy by under 0.2 meV. Where the carrier leaves its orbital on the defect, the difference of the two curves is extended as a straight line. Levels have Kumagai and Oba's correction (Phys. Rev. B 89, 195205), and count from that method's own band edges. The ions beyond the cell are added, as a second vibration that a point charge displaces, to the relaxation energies, Huang–Rhys factors, light, barriers and cross-sections. Cross-sections follow Alkauskas, Yan and Van de Walle (Phys. Rev. B 90, 075202), on each method's anharmonic curves. All take HSE06's electron–phonon coupling with the bands within 26 meV of the edge, uncorrected for the cell's charge, and a point charge's Sommerfeld factor at HSE06's harmonic mean mass. That analysis is by our own code. There is no spin–orbit coupling, dispersion term, vibrational entropy or narrowing of the gap by vibrations.", "lab_check": {"result": "This kind missed most of the marks that were set before it was compared with measurements. Only its levels passed. The figures are HSE06's, mostly for Si, Ge and GaN, and no gate oxide or silicon nitride was checked.", "levels": "Passed in HSE06 and DD-r²SCAN, and missed in the other two. 55 of 57 were found, and missed by 0.13 eV on average (10% of the gap), and by up to 0.67. DD-r²SCAN's missed by 0.13, HISS's by 0.18 and r²SCAN's by 0.28. Differences within a host missed by 0.14 eV, which is 90% of their mean size, though those over 0.2 eV had the right sign in 93% of pairs. The only three in oxides (Ga₂O₃ and ZnO) were all about 0.4 eV too shallow (34 to 71% of their depth). HSE06's gaps of GaN and AlN are 8% too narrow, and the other hybrids' 5 to 16% too wide. Oxides' gaps may be further off.", "relaxation_energies": "Missed. 20 were too large by 0.17 eV on average (53% of the measured mean), as an offset and not a factor, and the other hybrids' were larger still. In GaN about 0.07 eV of that comes from how the measured ones are defined. Changes within a host were good to 28%, and those over 0.1 eV had the right sign in 96% of pairs. Ten phonon energies were 37% too low, largely as they leave out the ions beyond the cell.", "light": "Missed. All 16 energies were too low, by 0.45 eV on average (17%; DD-r²SCAN's missed by 12% and HISS's by 11%) and by up to 1.3 in ZnO, though changes over 0.2 eV within a host all had the right sign. Ten widths in GaN were within 11% on average, but their order was unreliable.", "cross_sections": "Missed badly. 30 of 44 got a value. The 16 that release under three times their relaxation energy were off by a median factor of 10, and by up to 10⁵. The other 14 were off by a median factor of about 6,000, and by up to 10¹⁰ or more, nearly all too low, as were all 7 at attractive centres.", "barriers": "Missed. The cross-sections' own had a value for only 11, which missed by 0.02 eV on average, or as much as their size. Of the 16 classical barriers on the curves, 8 were under 0.1 eV, and the rest were 0.12 to 2.3 eV. So a high barrier or a small cross-section here doesn't show that the real capture is slow."}, "known_error": "A random sample, of 69 levels of 25 defects, was repeated in HSE06 in a cell about twice as large, at one k-point. In gaps over 2 eV the levels moved by 0.3% of the gap on average, the relaxation energies by 1.5% of their mean and the barriers by 5% of theirs. In narrower gaps those were 1.3%, 7% and 27%, the last mostly in a few cases. Cross-sections typically moved under twofold, but at worst by over 10⁵ (in Ge). By the later, fuller set of those repeats, about one in nine distances between the minima, and one in seven Huang–Rhys factors, moved by 10% or more. Searching 26 crossings in all coordinates changed their barriers by about 20% of their mean, and lowered 5 by over 0.1 eV. In a small cell, VASP's HSE06 repeated 172 sums of the two relaxation energies to 0.3% of their mean in the wider gaps, and to 0.5% in the narrower. In one more it ended in another electronic state, and was 55% higher. A barrier that rests on an extended curve is rough. Searching 61 defects again, with three times the random moves, found a lower state at 7 of their 183 stable charges (4%).", "definitions": "Q is the mass-weighted distance along the straight line from the higher charge's minimum (x = 0) to the lower's (x = 1). A charge's relaxation energy is its energy at the other's structure above its own minimum. Its phonon energy is from the cell's curvature along Q about that minimum, and its Huang–Rhys factor counts the phonons in its relaxation. A barrier on the curves is the least classical energy at which the two states meet, with the carrier at its band's edge. Tunnelling or a crossing off the line can make a real activation energy far lower, and a repulsive centre's field adds to it. Marcus's is (released − λ)²/4λ, for the mean relaxation energy λ, where the two are within twofold. A capture is inverted if it releases more than the final charge's relaxation energy. Light's energies are vertical ones, between the level and that band's edge. They're given where they lie in the gap and both charges keep the carrier on the defect, and don't show that it glows. A width is at half height, for a Gaussian. It takes one vibration along the line for all those in the cell, and so is narrower than they would give wherever soft and stiff ones both take part. A cross-section is for direct capture by many phonons alone, into one final structure, and is the coefficient over √(3kT/m), with the density-of-states mass. It leaves out capture through excited or hydrogen-like states, other vibrations, Auger capture and light, so a real one can be far larger. The carrier is taken to be in its band, though many oxides trap holes by themselves. A host's atom between the sites, with an empty site beside it, has sometimes just swung aside by about 1 Å, with its bonds whole. A small v is a vacancy.", "notes_with_values_in_HSE06_unless_they_name_another_method": ["Some of these results are doubtful; see the notes after them."], "band_gap_eV": {"HSE06": 7.82, "DD-r²SCAN": 10.58, "HISS": 8.97, "r²SCAN": 6.61}, "level_above_valence_band_eV": {"HSE06": 4.4, "DD-r²SCAN": 5.87, "HISS": 5.05, "r²SCAN": 3.42}, "distance_between_the_minima_u½Å": {"HSE06": 7.86, "DD-r²SCAN": 8.27, "HISS": 8.14, "r²SCAN": 7.43}, "longest_move_of_an_atom_Å": {"HSE06": 1.32, "DD-r²SCAN": 1.34, "HISS": 1.32, "r²SCAN": 1.25}, "part_of_each_relaxation_energy_from_ions_beyond_the_cell_eV": 0.33, "states": [{"charge": 0, "net_spin_μB": 0, "structure_in_HSE06": "One O lies between the sites, with 2 O at 1.42 Å. One O lies between the sites, with 2 Si at 1.68 Å. A 2-fold site of O is empty, 2.74 Å from the O and 1.76 Å from the O. A 4-fold site of Si is empty, 1.31 Å from the O and 1.69 Å from the O. A 2-fold site of O is empty, 2.35 Å from the O and 1.33 Å from the O. Those two atoms are 2.92 Å apart.", "relaxation_energy_eV": {"HSE06": 3.64, "DD-r²SCAN": 4.42, "HISS": 4.22, "r²SCAN": 2.89}, "phonon_energy_meV": {"HSE06": 74, "DD-r²SCAN": 75, "HISS": 78, "r²SCAN": 66}, "Huang_Rhys_factor": {"HSE06": 47.0, "DD-r²SCAN": 57.0, "HISS": 52.0, "r²SCAN": 42.0}}, {"charge": -1, "net_spin_μB": 1, "structure_in_HSE06": "One O lies between the sites, with 2 Si at 1.66 to 1.67 Å. One O lies 0.75 Å from a 2-fold site of O, with 1 O at 1.32 Å. A 2-fold site of O is empty, 1.66 Å from the O and 2.92 Å from the O. A 4-fold site of Si is empty, 1.62 Å from the O and 1.75 Å from the O. A 2-fold site of O is empty, 1.37 Å from the O and 2.25 Å from the O. Those two atoms are 2.85 Å apart.", "relaxation_is_a_rough_one_from_an_extended_curve_in": "HSE06, DD-r²SCAN, HISS and r²SCAN", "relaxation_energy_eV": {"HSE06": 4.43, "DD-r²SCAN": 5.09, "HISS": 5.02, "r²SCAN": 3.9}, "phonon_energy_meV": {"HSE06": 21, "DD-r²SCAN": 20, "HISS": 21, "r²SCAN": 18}, "Huang_Rhys_factor": {"HSE06": 200.0, "DD-r²SCAN": 240.0, "HISS": 230.0, "r²SCAN": 200.0}}], "electron_capture": {"reaction": "v_Si(0) + e⁻ → v_Si(-1)", "centre": "neutral", "energy_released_eV": {"HSE06": 3.42, "DD-r²SCAN": 4.71, "HISS": 3.93, "r²SCAN": 3.19}, "barrier_rests_on_an_extended_curve_in": "HSE06, DD-r²SCAN, HISS and r²SCAN", "barrier_on_the_curves_eV": {"HSE06": 0.08, "DD-r²SCAN": 0.01, "HISS": 0.09, "r²SCAN": 0.04}, "Marcus's_barrier_eV": {"HSE06": 0.02, "DD-r²SCAN": 0.0, "HISS": 0.03, "r²SCAN": 0.0}, "absorbed_light_that_frees_the_carrier_eV": {"HSE06": 7.06, "DD-r²SCAN": 9.13, "HISS": 8.15, "r²SCAN": 6.08}, "direct_multiphonon_cross_section_at_300_K_cm²": {"HSE06": 4.2e-15, "DD-r²SCAN": 3.2e-14, "HISS": 3.8e-15, "r²SCAN": 1.1e-14}, "its_range_among_the_hybrids_in_decades": 0.9, "in_HSE06": {"coupling_eV_per_u½Å": 0.027, "coupling_taken_at": "v_Si(-1)", "Sommerfeld_factor_at_300_K": 1.0, "coefficient_at_300_K_cm³_per_s": 7e-08, "cross_section_cm²": {"150 K": 4.3e-15, "450 K": 4.9e-15}, "its_activation_energy_near_300_K_eV": 0.01}}, "hole_capture": {"reaction": "v_Si(-1) + h⁺ → v_Si(0)", "centre": "attractive", "energy_released_eV": {"HSE06": 4.4, "DD-r²SCAN": 5.87, "HISS": 5.05, "r²SCAN": 3.42}, "Marcus's_barrier_eV": {"HSE06": 0.01, "DD-r²SCAN": 0.07, "HISS": 0.01, "r²SCAN": 0.0}, "emitted_light_eV": {"HSE06": 0.76, "DD-r²SCAN": 1.45, "HISS": 0.83, "r²SCAN": 0.52}, "no_cross_section": "No usable electron–phonon coupling was obtained."}, "agreement_between_methods": {"the_level_lies": {"in the gap's upper half": "HSE06, DD-r²SCAN, HISS and r²SCAN"}, "the_lower_barrier_on_the_curves_is": {"the electron's": "HSE06, DD-r²SCAN, HISS and r²SCAN"}, "the_electron's_capture_is": {"not inverted": "HSE06, DD-r²SCAN, HISS and r²SCAN"}, "the_hole's_capture_is": {"inverted": "HSE06, DD-r²SCAN, HISS and r²SCAN"}, "range_of_λ_among_the_hybrids_as_percent_of_its_mean": 16}, "atoms_in_HSE06": {"orbital_that_takes_the_carrier": "By Löwdin's projections at x = 0.5 and one k-point, which can make like atoms differ, it has 46% on O2 (mostly p), 30% on O3 (mostly p) and 18% on O4 (mostly p), and 0% on the half of the atoms that is furthest from the defect.", "bonds_and_near_distances_that_change_most_Å_from_0_to_-1": ["O2–O3 1.418 → 3.070", "O4–O3 2.273 → 3.159", "Si3–O3 1.673 → 1.536", "O1–O4 2.980 → 2.880", "O2–O4 1.420 → 1.322", "O7–Si3 1.599 → 1.672", "O2–O1 2.922 → 2.853", "Si3–O8 1.607 → 1.675", "O9–Si3 1.615 → 1.663"], "columns": "atom | place at x = 0, in Å from the defect's middle | move to x = 1, in Å | moments at x = 0 and 1, in μB | Bader charges likewise", "nearest_atoms": ["O1 | 1.01 -0.70 -0.07 | -0.08 -0.02 -0.04 | 0.00 0.00 | -1.65 -1.65", "O2 | -1.19 1.16 0.41 | 0.86 0.66 -0.75 | 0.00 0.69 | -0.04 -0.16", "Si1 | 1.90 -0.49 1.34 | -0.16 0.04 -0.02 | 0.00 0.00 | 3.33 3.34", "O3 | -1.45 -0.06 1.09 | 0.22 -0.28 0.55 | 0.00 0.01 | -0.81 -1.60", "O4 | -1.34 0.89 -0.97 | 0.30 0.20 -0.20 | 0.00 0.26 | -0.84 -0.70", "Si2 | 0.98 -1.82 -1.33 | -0.06 -0.02 -0.01 | 0.00 0.00 | 3.33 3.34", "O5 | -0.29 -2.59 -2.12 | -0.05 0.00 -0.04 | 0.00 0.00 | -1.66 -1.66", "O6 | 2.00 0.89 2.28 | -0.09 0.04 -0.01 | 0.00 0.00 | -1.66 -1.66", "Si3 | -2.94 0.06 1.84 | 0.22 -0.18 0.11 | 0.00 0.00 | 3.33 3.30", "O7 | -3.94 0.53 0.69 | 0.22 -0.15 0.02 | 0.00 0.00 | -1.67 -1.68", "O8 | -2.90 1.13 3.04 | -0.09 -0.08 0.08 | 0.00 0.00 | -1.67 -1.68", "O9 | -3.33 -1.39 2.43 | -0.20 -0.07 0.06 | 0.00 0.00 | -1.67 -1.68"]}, "curves_in_HSE06": {"columns": "x | Q in u½Å | the cell's energy in eV above its own minimum, of v_Si(0) | of v_Si(-1). Brackets mark a point that the curve leaves out, as one charge's electrons are changing their state there or before it, and a dash one that wasn't obtained.", "points": ["-0.21 | -1.66 | 2.660 | (6.350)", "-0.17 | -1.31 | 1.447 | (5.140)", "-0.12 | -0.93 | 0.626 | (4.324)", "-0.09 | -0.67 | 0.293 | (3.996)", "0.00 | 0.00 | 0.000 | (3.668)", "0.10 | 0.79 | 0.227 | 2.617", "0.20 | 1.57 | 0.673 | 1.577", "0.30 | 2.36 | 1.146 | 1.008", "0.40 | 3.15 | 1.582 | 0.701", "0.50 | 3.93 | 1.965 | 0.507", "0.60 | 4.72 | 2.294 | 0.354", "0.70 | 5.50 | 2.579 | 0.219", "0.80 | 6.29 | 2.837 | 0.107", "0.90 | 7.08 | 3.066 | 0.029", "1.00 | 7.86 | 3.307 | 0.000", "1.22 | 9.62 | 3.976 | 0.188", "1.39 | 10.93 | (4.672) | 0.627", "1.57 | 12.32 | – | 1.411", "1.75 | 13.78 | – | 2.604"]}, "host_crystal": {"primitive_cell_Å": ["4.9192 0.0000 0.0000", "-2.4596 4.2602 0.0000", "0.0000 0.0000 5.4160"], "supercell_matrix": [[-2, 1, 0], [-2, -3, 0], [2, 1, 2]], "nearest_image_Å": 13, "means_over_directions_in_r²SCAN": {"optical_permittivity": 2.4, "static_permittivity": 4.5, "mean_longitudinal_optical_phonon_meV": 124}, "masses_of_one_band_and_valley_in_HSE06": {"electron": {"density_of_states": 0.49, "harmonic_mean": 0.49}, "hole": {"density_of_states": 4.2, "harmonic_mean": 3.0}}}, "notes_on_the_results": {"notes_with_values_in_HSE06_unless_they_name_another_method": ["At the other charge's structure v_Si(0) has a lower electronic state than the one whose values are given: by 1.31 eV in HSE06 (net spin 2 μB), 2.48 eV in DD-r²SCAN (net spin 2 μB), 1.91 eV in HISS (net spin 2 μB) and 0.89 eV in r²SCAN (net spin 2 μB).", "This v_Si(-1) lies 0.06 eV above the lowest that was found at that charge, and so is metastable. The level between the two charges' lowest states is at 4.34 eV from the valence band's edge.", "v_Si(-1) is never the lowest charge (a negative U), by at least 0.08 eV: 0 and -2 are equal at 4.26 eV from the valence band's edge.", "In HSE06, DD-r²SCAN, HISS and r²SCAN an atom moves by over 0.6 Å, so one straight vibration describes the change only roughly.", "A level that involves a strongly relaxed state can depend on the cell. "]}, "run_times": ["HSE06 relaxation and search for lower electronic states in our DFT code, 4 runs (143 atoms): 16 to 50 s each on one H200.", "HSE06 in our DFT code: both charges' relaxations, the points of both curves, and the searches for lower electronic states (143 atoms): 204 s on one H200.", "HSE06 relaxation of the perfect supercell, and band edges in the primitive cell, in our DFT code (144 atoms): 15 s on one H200.", "HSE06 electron–phonon couplings with the band edges in our DFT code (143 atoms): 76 s on one H200.", "DD-r²SCAN in our DFT code: both charges' relaxations, the points of both curves, and the searches for lower electronic states (143 atoms): 357 s on one H200.", "DD-r²SCAN relaxation of the perfect supercell, and band edges in the primitive cell, in our DFT code (144 atoms): 14 s on one H200.", "HISS in our DFT code: both charges' relaxations, the points of both curves, and the searches for lower electronic states (143 atoms): 284 s on one H200.", "HISS relaxation of the perfect supercell, and band edges in the primitive cell, in our DFT code (144 atoms): 24 s on one H200.", "r²SCAN in our DFT code: both charges' relaxations, the points of both curves, and the searches for lower electronic states (143 atoms): 515 s on 32 vCPUs (AMD EPYC).", "r²SCAN relaxation of the perfect supercell, and band edges in the primitive cell, in our DFT code (144 atoms): 10 s on 32 vCPUs (AMD EPYC)."]}